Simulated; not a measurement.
{"material": "amorphous Si₅₅Al₄₅ oxynitride with 46% N", "family": "silicate glasses and oxynitrides", "design": {"base": "Si", "second": "Al", "second_percent": 45, "third": null, "third_percent": 0, "fourth": null, "fourth_percent": 0, "nitrogen": 46}, "nominal_atomic_percent": {"Al": 18.42, "N": 27.17, "O": 31.9, "Si": 22.51}, "method": "One cell of this glass, which learned potentials quenched from the melt and DFT then relaxed. One cell's values scatter about the glass's. Springs kept the hot anions from pairing. So fast a quench leaves more disorder than a real glass has, and the composition may really crystallise or unmix. VASP then calculated the cells in r²SCAN+rVV10 at one k-point, without spin. A cell counts as relaxed if no force is over 0.15 eV/Å. A learned potential proposes how the ions follow a strain or a field, and directions in which it slides are pinned. That can leave one cell's modulus a fifth too high. The moduli are Voigt's averages, an upper bound. Neighbours are counted within 1.32 times the cation's usual distance to its three nearest anions, and their means are over the cations. The mean bond length averages each kind of bond's median. The formation energy is from the elements' crystals and molecules, whose runs had their own cutoff and k-meshes, with no correction. The electrons' responses are plain r²SCAN's. The spectrum is of independent electrons on a finer mesh, with the empty bands raised by HSE06's shift. Tauc's line is fitted where α is 30,000 to 200,000 per cm, and no gap is given where it ends well below the cells' lowest transitions. The index is at 633 nm, from ε∞ in a finite field, with that spectrum's dispersion.", "check_against_measurements": {"summary": "Against measurements on dense films and bulk glasses of oxides and oxynitrides, this method's mean error, and its root-mean-square error in a change, were: density 1% low and 5% (45 cases); Young's modulus 18% low and 21% (29 cases); index 1% high and 3% (34 cases); dielectric constant κ 3% low and 37% (76 cases); Tauc gap 13% low and 23% (31 cases, and 1 with no value). Over amorphous materials of all sorts, they were 1% high and 2% for 50 bond lengths, and 1% high and 13% for 53 coordination numbers. No formation energy or thermal conductivity was compared.", "properties": {"density": {"bar": "met", "least_change_taken_as_resolved": "12%"}, "Young's modulus": {"bar": "missed, with an error in a change of 21% (23% among films), against a bar of 11% and 64% for predicting no change", "least_change_taken_as_resolved": "26%"}, "refractive index": {"bar": "missed, with an error in a change of 4.1% among films, against a bar of 3.5% and 19% for predicting no change", "least_change_taken_as_resolved": "7%"}, "dielectric constant κ": {"bar": "missed, with an error in a change of 37% (45% among films), against a bar of 15% and 90% for predicting no change", "least_change_taken_as_resolved": "45%"}, "Tauc gap": {"bar": "missed, with an error in a change of 23%, against a bar of 9% and 39% for predicting no change", "least_change_taken_as_resolved": "26%"}, "mean bond length": {"bar": "missed, with an error in a change of 2.7% among films, against a bar of 2% and 22% for predicting no change", "least_change_taken_as_resolved": "4%"}, "mean coordination number": {"bar": "missed, with an error in a change of 13% (15% among films), against a bar of 10% and 69% for predicting no change", "least_change_taken_as_resolved": "17%"}}}, "atoms_in_the_cell": {"Al": 19, "N": 27, "O": 32, "Si": 22}, "density_g_per_cm3": 2.822, "youngs_modulus_gpa": 162.826, "mean_coordination": 4.122, "mean_bond_length_angstrom": 1.766, "formation_energy_ev_per_atom": -2.104, "static_dielectric_constant": 7.634, "refractive_index": 1.788, "tauc_gap_ev": 4.618, "bulk_modulus_gpa": 110.528, "shear_modulus_gpa": 64.898, "electronic_dielectric_constant": 3.127, "hse06_gap_between_levels_at_gamma_ev": 4.303, "failures": [], "structure_from_the_learned_potential": {"cubic_cell_side_angstrom": 10.616, "positions_angstrom": {"Al": [[7.583, 3.914, 1.885], [6.415, 1.717, 10.211], [4.855, 5.807, 2.853], [6.332, 3.824, 4.572], [8.328, 6.938, 1.784], [0.231, 10.172, 4.909], [6.521, 1.388, 2.475], [9.245, 10.409, 2.575], [10.05, 4.936, 0.486], [7.092, 10.187, 4.403], [8.692, 10.43, 9.33], [6.846, 6.181, 7.57], [4.003, 0.35, 0.913], [9.957, 5.003, 3.646], [1.992, 0.851, 6.8], [9.039, 4.477, 6.365], [6.169, 6.357, 0.045], [2.349, 5.351, 4.965], [0.628, 7.831, 0.162]], "N": [[3.76, 1.144, 6.519], [2.001, 3.735, 5.805], [8.626, 6.352, 3.672], [5.691, 4.137, 2.614], [7.402, 10.34, 2.394], [7.292, 5.169, 5.801], [7.788, 2.53, 0.634], [5.497, 2.75, 5.729], [10.071, 0.938, 1.375], [5.25, 1.745, 1.142], [3.122, 5.88, 9.369], [0.764, 5.875, 4.302], [5.802, 5.701, 8.945], [8.982, 0.433, 4.482], [9.677, 6.717, 0.42], [10.366, 8.347, 5.124], [2.423, 0.899, 1.699], [1.266, 2.115, 7.99], [5.97, 1.591, 8.36], [7.243, 7.952, 0.469], [3.841, 3.61, 7.971], [6.196, 10.17, 5.996], [10.379, 3.412, 10.252], [7.548, 2.731, 3.493], [1.849, 6.923, 6.64], [5.435, 9.295, 8.188], [9.801, 3.411, 4.878]], "O": [[8.122, 6.894, 8.59], [3.448, 1.954, 3.952], [1.066, 9.434, 0.644], [1.146, 2.858, 3.312], [0.5, 10.195, 3.149], [9.843, 5.999, 6.52], [0.841, 7.274, 9.117], [1.926, 6.896, 0.983], [5.616, 0.731, 3.907], [7.717, 8.417, 4.615], [3.159, 3.505, 1.822], [9.268, 8.53, 2.492], [5.126, 9.656, 1.301], [1.609, 9.796, 6.117], [3.947, 8.469, 5.894], [9.572, 1.337, 9.396], [4.609, 6.357, 1.105], [6.272, 7.359, 6.302], [7.37, 5.511, 1.077], [9.333, 3.368, 7.661], [3.748, 5.59, 4.108], [6.052, 6.791, 3.616], [3.902, 8.23, 10.227], [2.728, 9.089, 8.153], [4.841, 3.95, 10.5], [9.494, 4.362, 2.06], [7.179, 10.603, 10.362], [8.029, 10.425, 7.788], [3.793, 0.194, 9.813], [0.853, 1.28, 5.405], [1.236, 4.72, 8.121], [9.46, 8.972, 9.785]], "Si": [[8.621, 7.602, 9.924], [3.293, 6.854, 0.167], [2.158, 3.506, 7.494], [2.53, 2.266, 2.67], [9.433, 2.115, 0.348], [0.326, 6.819, 5.666], [4.403, 4.766, 9.113], [7.128, 6.713, 4.804], [4.59, 1.485, 5.006], [9.201, 7.945, 4.014], [2.526, 8.534, 6.657], [10.397, 2.684, 8.667], [4.825, 2.333, 7.284], [6.694, 9.555, 1.011], [1.759, 6.243, 8.357], [4.012, 9.397, 9.118], [0.965, 0.073, 1.617], [6.449, 0.058, 7.633], [4.722, 3.361, 1.398], [0.879, 2.85, 4.93], [8.839, 2.094, 4.317], [5.413, 8.786, 6.54]]}}, "structure_relaxed_by_dft": {"cubic_cell_side_angstrom": 10.594, "positions_angstrom": {"Al": [[7.567, 3.91, 1.876], [6.41, 1.727, 10.184], [4.836, 5.801, 2.858], [6.318, 3.817, 4.553], [8.297, 6.926, 1.782], [0.227, 10.15, 4.901], [6.505, 1.382, 2.468], [9.232, 10.386, 2.576], [10.035, 4.931, 0.481], [7.08, 10.159, 4.387], [8.682, 10.411, 9.314], [6.835, 6.174, 7.543], [3.986, 0.358, 0.905], [9.946, 4.982, 3.633], [1.987, 0.833, 6.79], [9.004, 4.457, 6.357], [6.148, 6.342, 0.042], [2.348, 5.346, 4.979], [0.607, 7.831, 0.148]], "N": [[3.751, 1.142, 6.496], [1.996, 3.727, 5.8], [8.608, 6.329, 3.659], [5.681, 4.132, 2.621], [7.387, 10.313, 2.389], [7.27, 5.158, 5.768], [7.774, 2.533, 0.626], [5.507, 2.734, 5.719], [10.052, 0.954, 1.395], [5.239, 1.746, 1.138], [3.112, 5.865, 9.357], [0.768, 5.859, 4.289], [5.789, 5.694, 8.915], [8.969, 0.422, 4.475], [9.646, 6.705, 0.416], [10.344, 8.325, 5.121], [2.417, 0.91, 1.698], [1.265, 2.094, 7.978], [5.972, 1.586, 8.341], [7.215, 7.937, 0.463], [3.835, 3.593, 7.961], [6.203, 10.139, 5.985], [10.37, 3.408, 10.234], [7.538, 2.716, 3.477], [1.856, 6.884, 6.619], [5.424, 9.274, 8.177], [9.774, 3.401, 4.875]], "O": [[8.105, 6.902, 8.552], [3.452, 1.974, 3.932], [1.067, 9.425, 0.633], [1.131, 2.856, 3.306], [0.507, 10.167, 3.146], [9.822, 5.971, 6.506], [0.822, 7.254, 9.086], [1.894, 6.878, 0.977], [5.605, 0.722, 3.899], [7.709, 8.395, 4.604], [3.152, 3.518, 1.81], [9.25, 8.513, 2.478], [5.106, 9.643, 1.299], [1.599, 9.763, 6.107], [3.941, 8.454, 5.876], [9.562, 1.331, 9.389], [4.587, 6.338, 1.112], [6.247, 7.339, 6.276], [7.347, 5.5, 1.071], [9.3, 3.349, 7.651], [3.765, 5.575, 4.142], [6.043, 6.805, 3.576], [3.883, 8.217, 10.222], [2.726, 9.05, 8.135], [4.851, 3.954, 10.481], [9.468, 4.347, 2.053], [7.167, 10.582, 10.337], [8.039, 10.407, 7.761], [3.768, 0.204, 9.786], [0.85, 1.271, 5.398], [1.231, 4.697, 8.117], [9.448, 8.955, 9.779]], "Si": [[8.601, 7.585, 9.9], [3.27, 6.84, 0.177], [2.158, 3.488, 7.483], [2.52, 2.28, 2.66], [9.419, 2.122, 0.355], [0.32, 6.798, 5.653], [4.398, 4.754, 9.093], [7.106, 6.704, 4.781], [4.578, 1.487, 4.992], [9.193, 7.918, 4.0], [2.518, 8.502, 6.64], [10.382, 2.676, 8.655], [4.823, 2.323, 7.269], [6.675, 9.537, 1.007], [1.752, 6.221, 8.341], [4.0, 9.378, 9.107], [0.965, 0.081, 1.615], [6.452, 0.054, 7.616], [4.721, 3.363, 1.399], [0.875, 2.845, 4.93], [8.819, 2.081, 4.309], [5.403, 8.771, 6.528]]}}, "run_times": ["melt and quench on the learned potential PET-MAD-S 1.6 (with VASP's single points, to correct its pressure), 6 runs (100 to 105 atoms): 5,376 to 6,246 s each on 4 vCPUs (AMD EPYC).", "r²SCAN+rVV10 relaxation in VASP, 6 runs (100 to 105 atoms): 241 to 412 s each on 16 vCPUs (AMD EPYC, Intel Xeon).", "r²SCAN response to a field in VASP, 4 runs (100 to 105 atoms): 430 to 1,194 s each on 16 vCPUs (AMD EPYC, Intel Xeon).", "r²SCAN+rVV10 force constants in VASP, 4 runs (100 to 105 atoms): 381 to 483 s each on 16 vCPUs (AMD EPYC, Intel Xeon).", "r²SCAN+rVV10 elastic constants in VASP, 6 runs (100 to 105 atoms): 684 to 1,093 s each on 16 vCPUs (AMD EPYC).", "HSE06 levels in VASP, 4 runs (100 to 105 atoms): 106 to 130 s each on 16 vCPUs (AMD EPYC, Intel Xeon).", "r²SCAN optical spectrum in VASP, 4 runs (100 to 105 atoms): 432 to 658 s each on 16 vCPUs (AMD EPYC, Intel Xeon)."]}